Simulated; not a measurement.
{"formula": "Na5Co2O5", "space_group": "C2/c", "property": "relaxed structure and formation energy", "method": {"name": "r²SCAN+U (U = 2.3 eV on Co)", "program": "dft", "known_error": "On oxides and halides with a U in our tests, it missed measured formation enthalpies by 0.03 eV per atom and volumes by 1% on average. Its competing phases and elements may have used any of our builds. Put on one zero, their energies agreed within 0.13 meV per atom in nine of ten, but about one magnetic run in fifty ended in another state."}, "notes": ["A learned potential took the relaxation's first steps, and DFT finished it. No distortion of lower symmetry was looked for, except any that an order of spins or orbitals brings, so the crystal may be unstable against one.", "The hull is built from a list of measured and predicted phases of these elements, in the same method. Most of those were relaxed by a learned potential and then loosely by DFT, which in a few left the potential's cell as it was.", "The energies of the metals with a U, and of O₂, F₂ and Cl₂, each have a shift that is fitted to measured formation enthalpies.", "A label such as Na1 counts that element's sites, in the structure's order.", "The formation energy is relative to bcc Na, Co's fitted energy and O₂'s fitted energy.", "Our list of phases has no other structure of this formula, so none was compared.", "In our tests on oxides, the gap in r²SCAN with a U missed measured ones by 0.5 eV on average, and was about as often too wide as too narrow.", "r²SCAN+U can choose the wrong magnetic order, or give one to a crystal that really has none."], "caution": "Some of these results are doubtful; see the notes after them.", "values": {"formation_energy_eV_per_atom": -1.46, "energy_above_hull_meV_per_atom": 4, "band_gap_eV": 1.89, "gap_is_direct": false, "least_direct_gap_eV": 1.94, "density_g_per_cm3": 3.17, "volume_Å3_per_atom": 13.64, "magnetic_order": "antiferromagnetic", "kind_of_order_is_decided_in_this_method": true, "net_moment_μB_per_formula_unit": 0.0, "dimensions_of_bonding": 3, "is_polar": false, "nearest_neighbours_Å": {"Co–O": 1.78, "Na–O": 2.29}, "neighbours": {"Na1": "5 O at 2.32 to 2.49 Å", "Na2 and Na5": "4 O at 2.29 to 2.42 Å [NaO₄, with angles of 77 to 131°]", "Na3": "5 O (4 at 2.32 to 2.47 and 1 at 2.86 Å) [distorted NaO₅ trigonal bipyramid]", "Na4": "5 O at 2.37 to 2.70 Å", "Co1": "4 O at 1.78 to 1.95 Å [CoO₄, with angles of 89 to 123°]", "Co2": "3 O (1 at 1.81, 1 at 1.82 and 1 at 1.96 Å) [distorted CoO₃ trigonal plane]", "O1 and O5": "1 Co at 1.78 to 1.81 Å and 5 Na at 2.29 to 2.70 Å", "O2": "2 Co at 1.93 and 1.95 Å (91° apart) and 4 Na at 2.32 to 2.51 Å", "O3": "1 Co at 1.82 Å and 5 Na at 2.29 to 2.37 Å", "O4": "2 Co at 1.82 and 1.96 Å (119° apart) and 4 Na (3 at 2.34 to 2.43 and 1 at 2.86 Å)"}, "shortest_distances_of_other_pairs_Å": {"Co–Co": 2.78, "Na–Co": 2.88, "Na–Na": 2.98}, "lowest_mixture_of_other_formulas": [{"formula": "Na10Co4O9", "space_group": "P-1", "share_of_atoms": 0.479, "formation_energy_eV_per_atom": -1.417, "structure_is_from": "the Materials Project"}, {"formula": "Na3CoO3", "space_group": "P-1", "share_of_atoms": 0.438, "formation_energy_eV_per_atom": -1.502, "structure_is_from": "the Materials Project"}, {"formula": "NaCoO2", "space_group": "R-3m", "share_of_atoms": 0.083, "formation_energy_eV_per_atom": -1.532, "structure_is_from": "the Materials Project"}], "energy_above_that_mixture_meV_per_atom": 4}, "structure": {"cell": {"a": 14.818, "b": 8.037, "c": 11.397, "beta": 105.24}, "sites": [["Na", "8f", 0.0125, 0.1104, 0.1243], ["Na", "8f", 0.1054, 0.1695, 0.789], ["Na", "8f", 0.106, 0.4049, 0.3111], ["Na", "8f", 0.162, 0.3322, 0.0374], ["Na", "8f", 0.1983, 0.0927, 0.5162], ["Co", "8f", 0.0509, 0.3637, 0.5567], ["Co", "8f", 0.2362, 0.1215, 0.269], ["O", "8f", 0.0046, 0.179, 0.9103], ["O", "8f", 0.0217, 0.4181, 0.108], ["O", "8f", 0.1255, 0.1122, 0.3093], ["O", "8f", 0.176, 0.3693, 0.5691], ["O", "8f", 0.2225, 0.37, 0.8666]], "relaxed_in": "r²SCAN+U (U = 2.3 eV on Co)", "before_relaxation": {"source": "a calculated one from the Materials Project", "space_group": "C2/c", "cell": {"a": 15.033, "b": 8.171, "c": 11.5, "beta": 104.72}, "sites": [["Na", "8f", 0.0122, 0.1092, 0.1233], ["Na", "8f", 0.106, 0.1719, 0.7881], ["Na", "8f", 0.1065, 0.4048, 0.31], ["Na", "8f", 0.1641, 0.3355, 0.0399], ["Na", "8f", 0.1984, 0.0952, 0.5169], ["Co", "8f", 0.0497, 0.3658, 0.5569], ["Co", "8f", 0.2348, 0.1208, 0.2681], ["O", "8f", 0.0035, 0.1807, 0.9101], ["O", "8f", 0.0211, 0.4185, 0.1077], ["O", "8f", 0.1254, 0.1107, 0.3075], ["O", "8f", 0.175, 0.3679, 0.5712], ["O", "8f", 0.2232, 0.3714, 0.8662]]}}, "notes_on_the_results": {"notes": ["Through its 4 to 5 O, each Na shares edges with 4 to 7 Na and 0 to 2 Co, and corners with 5 to 8 Na (Na–O–Na 83 to 168°) and 3 to 6 Co. Through its 4 O, Co1 shares edges with 4 Na and 1 Co, and corners with 9 Na and 1 Co (Co–O–Co 119°). Through its 3 O, Co2 shares an edge with 1 Na, and corners with 12 Na and 1 Co (Co–O–Co 119°).", "The relaxed crystal is itself among the listed phases, one from the Materials Project, and the Materials Project or the COD lists a sample in its space group.", "Occupations of the d shells' natural orbitals, out of 1 for each spin, with U = 2.3 eV on Co: Co1, majority 1.00 × 2, 0.99 × 3 and minority 0.98, 0.37, 0.32, 0.21, 0.19; Co2, majority 1.00 × 2, 0.99, 0.98, 0.94 and minority 0.99, 0.86, 0.24, 0.16, 0.11.", "The electrons with a U may settle in several states, and this is the lowest that a search found in this cell.", "The band gap is indirect, from Γ to a point near k = (0.77, 0.3, 0.06). The least direct gap lies at Γ. Here k is in the reciprocal axes of the conventional cell."]}, "run_times": {"relaxation_and_ground_state": ["The learned potential PET-OMat, first guess at the structure, which DFT may not use (48 atoms): 9 s on 4 vCPUs (AMD EPYC).", "r²SCAN+U single point, 62 runs: from 13 s (48 atoms, 18 k-points, light settings) to 94 s (48 atoms, 72 k-points, spin-polarised) on 16 vCPUs, summing to 35 min.", "r²SCAN+U search for the lowest filling of the orbitals, 2 runs (48 atoms, 6 k-points, spin-polarised, light settings): 49 s to 2.3 min each on 16 vCPUs (AMD EPYC).", "r²SCAN+U relaxation, 3 runs (48 atoms, 18 k-points, spin-polarised): from 36 s to 50 s (both of those: 5 steps) on 16 vCPUs (AMD EPYC), summing to 2.2 min.", "r²SCAN+U single point with band energies, 2 runs (48 atoms, 72 k-points, spin-polarised): 1.8 min (bands at 37 k-points) and 2.6 min (bands at 95 k-points) on 16 vCPUs (AMD EPYC).", "Together these used 12 vCPU-hours."]}}